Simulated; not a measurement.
{"formula": "UTa2OS6Cl6", "space_group": "P-1", "property": "electric field gradients and quadrupole couplings", "method": {"name": "r²SCAN+rVV10", "program": "dft", "known_error": "In our tests on 74 crystals, none a known magnet or with a U, 83 quadrupole couplings lay typically 10% from the measured ones, but small ones can be far off, and in four salts with nearly degenerate d orbitals Fe's Mössbauer splittings were mostly 1.6 to 3 times too large."}, "notes": ["The gradients are for atoms at rest. Vzz is the tensor's principal value of largest size. A coupling is the size of eQVzz/h, for the isotope's tabulated quadrupole moment Q (Stone, IAEA, INDC(NDS)-0833, 2021). A site's number counts its element's sites in the structure's order.", "Spin–orbit coupling is left out, which can move the gradients at and beside U and Ta. In our tests it moved some heavy elements' by next to nothing, and Bi's in Bi₂Se₃ by over half.", "The gradients are those of the magnetic state, whose order, uneven filling of the orbitals or slight distortion can give a site a gradient or an asymmetry that the structure's symmetry forbids. Where it makes a site's atoms differ, the largest is given. An NQR line leaves out the hyperfine field of that order, which would split it.", "The remaining notes are on the crystal's structure and ground state.", "A partly filled 5f shell has several states in r²SCAN, and a calculation can end in one that is up to 0.1 eV per atom above the lowest, with another gap and another ranking of the magnetic orders.", "The ground state's moments on uranium are the spins alone, without the orbital moments that spin–orbit coupling brings. The real moments on uranium, and their order, may be quite different, or they may vanish.", "r²SCAN puts the filled 5f levels of uranium too high and the empty ones too low, so the real gap may be much wider than r²SCAN's, as it was by 1.5 to 2 eV in our tests of three dioxides.", "With spin–orbit coupling a gap in r²SCAN+rVV10 is usually too narrow, so it needn't be nearer the real one than the gap without.", "r²SCAN+rVV10 can choose the wrong magnetic order, or give one to a crystal that really has none."], "caution": "Some of these results are doubtful; see the notes after them.", "structure": {"cell": {"a": 6.867, "b": 9.445, "c": 12.601, "alpha": 85.01, "beta": 82.67, "gamma": 89.18}, "sites": [["U", "2i", 0.2328, 0.4077, 0.0968], ["Ta", "2i", 0.218, 0.0523, 0.224], ["Ta", "2i", 0.3511, 0.3069, 0.3638], ["O", "2i", 0.348, 0.2415, 0.2179], ["S", "2i", 0.0513, 0.8096, 0.8502], ["S", "2i", 0.0728, 0.1325, 0.4039], ["S", "2i", 0.103, 0.4782, 0.3127], ["S", "2i", 0.1703, 0.1197, 0.0382], ["S", "2i", 0.3445, 0.0356, 0.4083], ["S", "2i", 0.391, 0.544, 0.2676], ["Cl", "2i", 0.0267, 0.8512, 0.2631], ["Cl", "2i", 0.1152, 0.4274, 0.8959], ["Cl", "2i", 0.3084, 0.3497, 0.5424], ["Cl", "2i", 0.3025, 0.7007, 0.6462], ["Cl", "2i", 0.4027, 0.6608, 0.0026], ["Cl", "2i", 0.4915, 0.0623, 0.8386]], "relaxed_in": "r²SCAN+rVV10", "starting_structure": "a calculated one from the Materials Project"}, "values": {"sites": {"U": {"Vzz_1e21_V_per_m2": null}, "Ta1": {"Vzz_1e21_V_per_m2": 14.4, "asymmetry": 0.58, "isotope": "181Ta", "quadrupole_coupling_size_MHz": 1103, "highest_NQR_line_MHz": 228}, "Ta2": {"Vzz_1e21_V_per_m2": 15.3, "asymmetry": 0.75, "isotope": "181Ta", "quadrupole_coupling_size_MHz": 1170, "highest_NQR_line_MHz": 236}, "O": {"Vzz_1e21_V_per_m2": -1.92, "asymmetry": 0.71, "isotope": "17O", "quadrupole_coupling_size_MHz": 1.19, "highest_NQR_line_MHz": 0.329}, "S1": {"Vzz_1e21_V_per_m2": 20.8, "asymmetry": 0.4, "isotope": "33S", "quadrupole_coupling_size_MHz": 34.9, "highest_NQR_line_MHz": 17.9}, "S2": {"Vzz_1e21_V_per_m2": 20.1, "asymmetry": 0.15, "isotope": "33S", "quadrupole_coupling_size_MHz": 33.7, "highest_NQR_line_MHz": 16.9}, "S3": {"Vzz_1e21_V_per_m2": 21.6, "asymmetry": 0.37, "isotope": "33S", "quadrupole_coupling_size_MHz": 36.2, "highest_NQR_line_MHz": 18.5}, "S4": {"Vzz_1e21_V_per_m2": 21.4, "asymmetry": 0.17, "isotope": "33S", "quadrupole_coupling_size_MHz": 35.9, "highest_NQR_line_MHz": 18.0}, "S5": {"Vzz_1e21_V_per_m2": 20.8, "asymmetry": 0.08, "isotope": "33S", "quadrupole_coupling_size_MHz": 34.9, "highest_NQR_line_MHz": 17.4}, "S6": {"Vzz_1e21_V_per_m2": 21.3, "asymmetry": 0.24, "isotope": "33S", "quadrupole_coupling_size_MHz": 35.7, "highest_NQR_line_MHz": 18.0}, "Cl1": {"Vzz_1e21_V_per_m2": 4.85, "asymmetry": 0.73, "Vzz_axis": "at 14° to its shortest bond (to Ta)", "isotope": "35Cl", "quadrupole_coupling_size_MHz": 9.58, "highest_NQR_line_MHz": 5.2}, "Cl2": {"Vzz_1e21_V_per_m2": 5.49, "asymmetry": 0.88, "Vzz_axis": "at 38° to its shortest bond (to U)", "isotope": "35Cl", "quadrupole_coupling_size_MHz": 10.9, "highest_NQR_line_MHz": 6.08}, "Cl3": {"Vzz_1e21_V_per_m2": 4.76, "asymmetry": 0.69, "Vzz_axis": "at 15° to its shortest bond (to Ta)", "isotope": "35Cl", "quadrupole_coupling_size_MHz": 9.41, "highest_NQR_line_MHz": 5.07}, "Cl4": {"Vzz_1e21_V_per_m2": 11.9, "asymmetry": 0.45, "Vzz_axis": "along a (towards a neighbouring Ta)", "isotope": "35Cl", "quadrupole_coupling_size_MHz": 23.6, "highest_NQR_line_MHz": 12.2}, "Cl5": {"Vzz_1e21_V_per_m2": -5.15, "asymmetry": 0.89, "Vzz_axis": "at 87° to its shortest bond (to U)", "isotope": "35Cl", "quadrupole_coupling_size_MHz": 10.2, "highest_NQR_line_MHz": 5.72}, "Cl6": {"Vzz_1e21_V_per_m2": 11.3, "asymmetry": 0.55, "Vzz_axis": "towards a neighbouring Ta", "isotope": "35Cl", "quadrupole_coupling_size_MHz": 22.2, "highest_NQR_line_MHz": 11.7}}}, "ground_state": {"method": "r²SCAN+rVV10", "program": "dft", "energy_above_hull_meV_per_atom": 1, "magnetic_order": "ferromagnetic", "kind_of_order_is_decided_in_this_method": false}, "notes_on_the_results": {"notes": ["In 10²¹ V/m², Vzz comes out as −19.0 (asymmetry 0.77) at U. That isn't given as a value, since the f shell may be partly filled, and this calculation can't be relied on for which of its orbitals are filled.", "By Löwdin's projections, Cl2's p orbital along the axis of Vzz holds 1.70 electrons, and the two across it 1.82 each on average; Cl4's p orbital along the axis of Vzz holds 1.67 electrons, and the two across it 1.87 each on average; Cl6's p orbital along the axis of Vzz holds 1.66 electrons, and the two across it 1.86 each on average. These counts move charge from anions to cations, so they compare only between sites with like neighbours, and to about 0.03 electron. In our tests such counts followed large changes of a gradient, but not always those of about 10%.", "Where the asymmetry is near 1, Vzz's sign and axis say little.", "The remaining notes are on the crystal's structure and ground state.", "The magnetic order is undecided, since the lowest states are too close to rank with confidence."]}, "run_times": {"this_property": ["r²SCAN+rVV10 single point with electric field gradients (32 atoms, 60 k-points, spin-polarised): 3.5 min on 16 vCPUs (AMD EPYC).", "r²SCAN+rVV10 single point (32 atoms, 60 k-points, spin-polarised): 5.2 min on 16 vCPUs (AMD EPYC).", "Together these used 2.3 vCPU-hours."]}}